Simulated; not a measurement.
{"formula": "Tl2BaI4", "space_group": "Cmmm", "property": "orbital make-up of the electronic states", "method": {"name": "r²SCAN+rVV10, with Löwdin's projections of the states", "program": "our DFT code", "known_error": "In our tests on 61 crystals, our DFT code and VASP agreed within 0.05 eV on a centre and 1 point on a share nine times in ten, but another choice of orbitals often changes a share by 10 to 60% of itself, and typically moves a centre by 0.1 eV, or by 0.3 for an early metal's d and 0.7 for a metal's p."}, "notes": ["Our DFT code projects the states on free atoms' orbitals, made orthogonal by Löwdin's method, and our own script averages over energy, so counts and shares are approximate.", "A shell's centre is the mean energy of the middle 80% of its filled states, over all its element's atoms, and its marks are the means around their 10% and 90% points. Its count includes its share of the bonds, so a formally empty shell has one too.", "Energies are from the valence-band top, and states are counted down to −17 eV. A shell may have gaps between its marks, so its centre is a mean and needn't be a level. Weight in a distant band can pull a mark far out, and the centre too.", "The shares of the highest filled and the lowest empty state are means over any states that are degenerate with them. Those within 0.3 eV can differ, since a flatter band nearby can outweigh that state.", "The rest of the states lies in shells that aren't named, such as most elements' outer s, or in no orbital, as between the atoms. Most metals' empty p shells aren't projected on, so their neighbours' counts and shares take in part of that weight.", "The empty d shell of Ba is projected on for the shares, and not for the counts.", "The d shell of Ba is wide enough to take in part of the neighbours' states, so its weight in the filled states can be too high.", "These states are calculated without spin–orbit coupling, which would split Ba 5p, I 5p and Tl 6p.", "The remaining notes are on the crystal's structure and ground state.", "Without spin–orbit coupling, the gap in r²SCAN+rVV10 of a halide of Tl or Pb is typically about 10% too narrow.", "With spin–orbit coupling a gap in r²SCAN+rVV10 is usually too narrow, so it needn't be nearer the real one than the gap without."], "values": {"filled_shells": {"Tl 6s": {"electrons_per_atom": 2.0, "centre_eV": -4.29, "lower_mark_eV": -5.3, "upper_mark_eV": -0.7}, "Tl 6p": {"electrons_per_atom": 1.0, "centre_eV": null, "lower_mark_eV": null, "upper_mark_eV": -1.4}, "Ba 5p": {"electrons_per_atom": 6.0, "centre_eV": -12.91, "lower_mark_eV": -13.2, "upper_mark_eV": -11.8}, "I 5p": {"electrons_per_atom": 5.5, "centre_eV": -1.81, "lower_mark_eV": -2.9, "upper_mark_eV": -1.1}}, "shares_within_0.3_eV_of_the_valence_band_top_percent": {"I 5p": 58, "Tl 6s": 33, "Ba 5d": 5, "Tl 6p": 3, "the rest": 1}, "shares_within_0.3_eV_of_the_conduction_band_bottom_percent": {"Tl 6p": 82, "I 5p": 3, "the rest": 15}, "shares_of_the_highest_filled_state_percent": {"I 5p": 56, "Tl 6s": 37, "Ba 5d": 7}, "shares_of_the_lowest_empty_state_percent": {"Tl 6p": 85, "the rest": 15}}, "structure": {"cell": {"a": 9.439, "b": 13.87, "c": 5.076}, "sites": [["Tl", "4e", 0.25, 0.25, 0], ["Ba", "2c", 0.5, 0, 0.5], ["I", "4g", 0.2521, 0, 0], ["I", "4j", 0, 0.2518, 0.5]], "relaxed_in": "r²SCAN+rVV10", "starting_structure": "a calculated one, made by putting other elements into a structure from the Materials Project or the Crystallography Open Database and relaxing it with the learned potential PET-OMat"}, "ground_state": {"method": "r²SCAN+rVV10", "program": "our DFT code", "energy_above_hull_meV_per_atom": 65, "magnetic_order": "none"}, "notes_on_the_results": {"notes": ["Part of Tl 6p lies far down, among the s bands, which pull its lower mark down to −12.1 eV, and can pull its centre too, which comes out at −3.63 eV, so neither is given as a value.", "The highest energy at which Ba 5p holds most of the states is −12.80 eV, and the next band begins 0.50 eV above that."]}, "run_times": {"this_property": ["Our DFT code, r²SCAN+rVV10 single point with density of states, 2 runs (7 atoms, 80 k-points, 539-point k-mesh for the density of states): 26 to 38 s each on 16 vCPUs (Intel Xeon).", "Of these, the runs added for the analysis of the shells (methods run: r²SCAN+rVV10) used 6.9 vCPU-minutes.", "Of these, the runs added for the analysis of the band edges (methods run: r²SCAN+rVV10) used 10 vCPU-minutes.", "A calculation may also rest on runs that weren't added for it."]}}